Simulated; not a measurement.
{"fragment": "CHCHCCHCH", "formula": "C5H4", "face": "NiAl(100)", "about": "Part of a network of reactions for the thermal atomic layer deposition of NiAl on itself. The slab was cut from the crystal at rev-vdW-DF2's lattice (a = 2.881 Å), and is 8.6 Å thick, with its lowest 57% of atoms held and Al outermost. In rev-vdW-DF2 its surface energy is 26% above that of the lowest face that was tried, (110), at chemical potentials midway between those of the film's equilibria with its two neighbouring solids. In rev-vdW-DF2's tests of this slab with Cl, CO and an adatom, a finer k-mesh than the energies' moved an energy of adsorption by up to 0.02 eV (1.4%), a wider cell (where the site was the same) by 0.007 eV (0.4%), and more held layers by 0.03 eV (1.9%), where the percentages are of those energies' mean size.", "method": "Plane-wave PAW DFT. rev-vdW-DF2 made the structures and vibrations, from starts that learned potentials proposed, and r²SCAN+rVV10, optB88-vdW and RPBE are single points on those structures. optB88-vdW is close kin to rev-vdW-DF2, so their agreement shows little, and RPBE has no dispersion, so it binds large fragments too weakly. A star marks what is adsorbed. Each fragment is alone in its cell on a clean face, where a film that grows is crowded and rough. Energies are electronic, with no zero-point energy unless they say so. The slab is Al48Ni36, with its lowest 48 atoms held, in a cell of 1.00 nm² by 25 Å, with a dipole correction. Its k-mesh is 2×2 shifted for structures and 3×3 shifted for energies, which are extrapolated from a Gaussian smearing of 0.2 eV. Each energy had a search for lower electronic states. rev-vdW-DF2's also tested for a magnet, and the other methods have spin only where it found one. Free molecules and solids were relaxed in rev-vdW-DF2 too, in cells and meshes of their own, and each method has one cutoff for them and the slab. Atoms count as bonded within 1.22 times the sum of their covalent radii plus 0.1 Å, and hollows of different stacking aren't told apart. Wavenumbers are with the slab held still, so by the reduced mass the stretch of a bond to one of its atoms is too low, by up to about half where that atom is much the lighter.", "search": "The learned potential PET-MAD relaxed 112 starts, which were made by docking it at random sites. It then tried 96 changes to the lowest. Another learned potential relaxed 144 more starts. DFT relaxed 2 of the proposed structures.", "known_errors": ["Against 9 binding energies of H, O and small molecules on Ru, Rh and Ir, derived from measurements, the mean absolute error was 0.33 eV (29% of the mean size) in rev-vdW-DF2, 0.49 (43%) in r²SCAN+rVV10, 0.33 (29%) in optB88-vdW and 0.29 (25%) in RPBE. In rev-vdW-DF2, all of them were too strong. RPBE's error is mostly that of NH₃ and two alkanes, which it binds too weakly or not at all. In rev-vdW-DF2, 7 differences between them of over 0.2 eV (0.61 on average) were 25% off, and 100% had the right sign. So rev-vdW-DF2 missed our pass mark (0.2 eV and 25%, with differences under 50% off and 85% right in sign). Trends between faces are barely tested. No measured case had a halogen, a precursor or a large ligand, or was on Mo or a compound.", "A random 75 early fragments were searched again, about three times as hard and from another seed. In rev-vdW-DF2 that found a state over 0.1 eV lower (3% of a mean formation energy) in 6 of them, by at most 0.8 eV. The larger ones among them had had about 50 to 65 starts on PET-MAD, where later ones have 112."], "first_starts_that_became_something_else_on_PET-MAD": {"cyclo[CCH(CH)CHCH]*": 9, "cyclo[C(CHCH)CHCH]*": 5, "CHCHCCCH* + H*": 3, "CHCHCHCHC*": 2, "others": 2}, "formation_energy_eV": {"reaction": "5 CH4(g) → CHCHCCHCH* + 8 H2(g)", "rev-vdW-DF2": 3.69, "r²SCAN+rVV10": 4.24, "optB88-vdW": 3.51, "RPBE": 5.15, "range": "1.64 eV, 40% of their mean size (0.73 eV without RPBE)", "signs": "agree"}, "in_rev-vdW-DF2": {"bonded": "C to 2 Al (×3)", "bonds_to_the_slab_Å": {"C1–Al(s)": [2.06, 2.16], "C5–Al(s)": [2.04, 2.16], "C8–Al(s)": [2.06, 2.16]}, "own_bonds_Å": {"C1–H2": 1.1, "C1–C3": 1.41, "C3–H4": 1.11, "C3–C5": 1.44, "C5–C6": 1.44, "C6–H7": 1.11, "C6–C8": 1.41, "C8–H9": 1.1}, "bader_charge_e": -3.14, "bader_charges_e": {"C1": -1.06, "H2": 0.01, "C3": -0.05, "H4": 0.02, "C5": -0.98, "C6": -0.05, "H7": 0.02, "C8": -1.06, "H9": 0.01}, "work_function_eV": {"clean": 4.22, "with_it": 3.79}, "largest_move_of_a_slab_atom_Å": 0.24, "wavenumbers_cm-1": "154 190 225 270 301 332 362 383 472 547 633 774 779 909 943 1003 1077 1183 1204 1224 1253 1374 1386 2920 2923 2977 2978", "poses_and_their_eV_above_it_on_the_structures_mesh": [["C to 2 Al (×3)", 0.0], ["C to 2 Al (×3); C to 1 Al", 1.45]], "structure_Å": "C1 0.00 0.00 1.67; H2 0.75 -0.32 2.40; C3 -0.94 0.92 2.18; H4 -0.75 1.33 3.19; C5 -2.13 1.39 1.52; C6 -3.01 2.30 2.18; H7 -2.71 2.63 3.19; C8 -4.22 2.82 1.67; H9 -4.80 3.39 2.40; Al(s) -0.43 -1.27 0.10; Al(s) 1.06 0.95 0.04; Al(s) -2.83 0.33 -0.07; Al(s) -1.36 2.54 -0.13; Al(s) -5.23 1.93 0.10; Al(s) -3.75 4.16 0.04"}, "run_times": ["a search for a fragment's poses with the learned potential PET-MAD (93 atoms): 1,204 s on 16 vCPUs (Intel Xeon).", "relaxations with a learned potential, and not DFT (93 atoms): 12 s on one shared H100.", "rev-vdW-DF2 relaxation of a slab, 3 runs (84 to 93 atoms): 53 to 169 s each on 16 vCPUs (AMD EPYC, Intel Xeon).", "rev-vdW-DF2 single point on a slab, with a search for lower electronic states, 3 runs (84 to 93 atoms): 25 to 728 s each on 16 vCPUs (AMD EPYC, Intel Xeon).", "r²SCAN+rVV10 single point on a slab, with a search for lower electronic states, 2 runs (84 to 93 atoms): 134 to 214 s each on 16 vCPUs (AMD EPYC, Intel Xeon).", "optB88-vdW single point on a slab, with a search for lower electronic states, 2 runs (84 to 93 atoms): 37 to 68 s each on 16 vCPUs (AMD EPYC).", "RPBE single point on a slab, with a search for lower electronic states, 2 runs (84 to 93 atoms): 45 to 58 s each on 16 vCPUs (AMD EPYC, Intel Xeon).", "rev-vdW-DF2 force constants of an adsorbate by finite differences in the DFT code, 2 runs (93 atoms): 324 to 829 s each on 16 vCPUs (AMD EPYC)."]}